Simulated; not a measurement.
{"formula": "V2InC", "space_group": "R-3m", "property": "orbital make-up of the electronic states", "method": {"name": "r²SCAN, with Löwdin's projections of the states", "program": "our DFT code", "known_error": "In our tests on 61 crystals, our DFT code and VASP agreed within 0.05 eV on a centre and 1 point on a share nine times in ten, but another choice of orbitals often changes a share by 10 to 60% of itself, and typically moves a centre by 0.1 eV, or by 0.3 for an early metal's d and 0.7 for a metal's p."}, "notes": ["Our DFT code projects the states on free atoms' orbitals, made orthogonal by Löwdin's method, and our own script averages over energy, so counts and shares are approximate.", "A shell's centre is the mean energy of the middle 80% of its filled states, over all its element's atoms, and its marks are the means around their 10% and 90% points. Its count includes its share of the bonds, so a formally empty shell has one too.", "Energies are from the Fermi level, and states are counted down to −17 eV. A shell may have gaps between its marks, so its centre is a mean and needn't be a level. Weight in a distant band can pull a mark far out, and the centre too.", "Densities of states are of both spins, and are converged to about 5%, except beside narrow peaks and in dips. Those at the Fermi level are averaged over about 0.1 eV, so beside a steep edge they take in its tail.", "The rest of the states lies in shells that aren't named, such as most elements' outer s, or in no orbital, as between the atoms. Most metals' empty p shells aren't projected on, so their neighbours' counts and shares take in part of that weight.", "These states are calculated without spin–orbit coupling, which would split In 5p."], "caution": "The crystal's structure or ground state is in some doubt; see the notes after the results.", "structure": {"cell": {"a": 3.017, "c": 20.419}, "sites": [["V", "6c", 0, 0, 0.2179], ["In", "3a", 0, 0, 0], ["C", "3b", 0, 0, 0.5]], "relaxed_in": "r²SCAN", "starting_structure": "a calculated one from the Alexandria database"}, "values": {"filled_shells": {"V 3d": {"electrons_per_atom": 3.9, "centre_eV": -2.53, "lower_mark_eV": -6.3, "upper_mark_eV": -0.4}, "In 5s": {"electrons_per_atom": 1.1, "centre_eV": -6.22, "lower_mark_eV": -9.6, "upper_mark_eV": -2.6}, "In 5p": {"electrons_per_atom": 2.3, "centre_eV": -3.73, "lower_mark_eV": null, "upper_mark_eV": -1.3}, "C 2p": {"electrons_per_atom": 3.3, "centre_eV": -4.61, "lower_mark_eV": -6.0, "upper_mark_eV": -3.5}}, "states_at_the_fermi_level_per_eV_per_atom": 0.55, "mean_states_per_eV_per_atom_in_ranges_from_the_fermi_level": {"−1.5 to 0 eV": 0.5, "−0.3 to 0 eV": 0.39, "0 to 0.3 eV": 0.81, "0 to 1.5 eV": 0.95}, "shares_at_the_fermi_level_percent": {"V 3d": 85, "In 5p": 6, "C 2p": 2, "In 5s": 2, "the rest": 4}, "states_at_the_fermi_level_per_eV_per_atom_of_its_element": {"V 3d": 0.94, "In 5s": 0.045, "In 5p": 0.14, "C 2p": 0.054}}, "ground_state": {"method": "r²SCAN", "program": "our DFT code", "energy_above_hull_meV_per_atom": 38, "magnetic_order": "antiferromagnetic"}, "notes_on_the_results": {"notes": ["Part of In 5p lies far down, among the s bands, which pull its lower mark down to −8.2 eV, so that isn't given as a value.", "Within 1.5 eV of the Fermi level the density of states, per eV and atom and averaged over about 0.1 eV, is highest (1.24) at +0.45 eV. Within 1.5 eV of the Fermi level it is lowest (0.36) at −0.20 eV.", "The remaining notes are on the crystal's structure and ground state.", "The crystal lies 38 meV per atom above another structure of this formula, one from the Materials Project in space group P6_3/mmc.", "DFT often gives a metal weak moments that the real one lacks, so this one's may not be real.", "In its magnetic order, a distortion strains the crystal by up to 0.5% and shifts atoms by up to 0.01 Å, which is averaged out in the structure that is given."]}, "run_times": {"this_property": ["Our DFT code, r²SCAN single point with density of states (8 atoms, 420 k-points, 2,860-point k-mesh for the density of states, spin-polarised): 34 s on 16 vCPUs (AMD EPYC)."]}}